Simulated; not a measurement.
{"material": "amorphous Zn₆₆Ga₃₄ oxide", "nominal_atomic_percent": {"Ga": 15.67, "O": 53.92, "Zn": 30.41}, "how_its_cells_were_made": "The learned potential PET-MAD-S 1.6 cooled 6 melts of about 102 atoms (starting temperature 2700 to 3400 K) at 66 to 210 K/ps, with its pressure corrected to DFT's, to 45% of their starting temperature, and then to 300 K in a few ps. VASP, in r²SCAN+rVV10 without spin, then relaxed each glass's atoms and volume at 0 K. Springs kept the hot anions from pairing. So fast a quench leaves more disorder than a real glass has, and the composition may really crystallise or unmix.", "cell": "Number 4 of 6. One cell's values scatter about the glass's.", "atoms_in_the_cell": {"Ga": 16, "O": 55, "Zn": 31}, "structure": {"method": "A learned potential's quench, last relaxed in r²SCAN+rVV10 by our DFT code.", "cubic_cell_side_angstrom": 10.725, "positions_angstrom": {"Ga": [[4.37, 1.19, 8.27], [4.17, 0.17, 5.25], [5.73, 4.35, 10.16], [1.79, 5.11, 7.51], [5.18, 1.15, 0.36], [7.2, 9.93, 5.35], [6.25, 2.28, 5.93], [10.51, 1.02, 0.8], [7.84, 4.16, 4.15], [4.84, 9.31, 2.32], [10.47, 7.12, 0.32], [5.39, 6.6, 1.22], [9.93, 1.62, 8.39], [1.47, 8.1, 8.74], [8.19, 7.32, 6.56], [5.05, 8.0, 6.43]], "O": [[0.14, 1.22, 6.81], [3.65, 7.52, 5.36], [3.42, 8.15, 2.66], [10.2, 0.57, 3.71], [1.44, 2.52, 4.45], [7.57, 1.02, 5.5], [5.47, 9.85, 6.19], [2.55, 3.44, 7.7], [6.94, 3.09, 2.92], [1.81, 3.96, 0.17], [1.41, 5.54, 5.72], [8.05, 9.12, 6.85], [8.59, 0.38, 8.84], [2.44, 9.25, 9.82], [3.19, 0.73, 6.95], [7.99, 8.99, 4.0], [0.05, 4.63, 7.85], [5.39, 8.12, 8.22], [0.44, 8.14, 3.94], [1.46, 0.87, 1.56], [0.44, 1.43, 9.77], [6.49, 6.97, 5.74], [7.52, 8.66, 9.99], [2.29, 6.44, 8.66], [3.38, 4.6, 3.21], [6.69, 4.04, 5.58], [5.76, 2.24, 7.68], [0.22, 4.72, 2.92], [9.69, 2.58, 1.44], [6.28, 8.23, 1.88], [3.56, 1.66, 9.88], [5.61, 5.99, 2.97], [1.18, 8.67, 7.04], [9.64, 5.43, 0.02], [4.23, 7.37, 0.05], [5.41, 5.2, 8.63], [6.44, 2.68, 10.51], [9.53, 6.51, 5.62], [4.8, 1.9, 4.9], [4.24, 10.22, 0.83], [7.97, 6.15, 7.99], [9.43, 7.58, 1.77], [8.74, 3.02, 8.44], [10.51, 8.09, 9.5], [4.48, 2.2, 1.83], [5.52, 0.08, 9.27], [9.33, 3.34, 4.92], [8.26, 5.71, 3.31], [2.43, 10.39, 4.75], [6.74, 0.6, 1.39], [4.41, 4.79, 0.66], [1.45, 6.72, 0.78], [9.52, 10.21, 0.96], [5.23, 10.33, 3.73], [6.78, 5.8, 0.21]], "Zn": [[10.17, 6.5, 3.38], [9.29, 9.53, 9.73], [7.25, 1.87, 8.9], [10.12, 4.67, 6.08], [1.45, 0.76, 3.48], [1.44, 10.46, 6.56], [9.5, 1.3, 5.37], [3.93, 6.36, 3.87], [2.49, 0.23, 0.09], [2.86, 5.74, 10.43], [6.93, 9.69, 8.38], [1.92, 2.75, 9.41], [10.4, 2.79, 3.35], [3.05, 3.43, 1.5], [2.31, 8.53, 4.2], [1.98, 2.34, 6.26], [6.66, 6.98, 9.27], [7.03, 7.29, 3.69], [5.2, 4.03, 2.7], [7.53, 9.54, 1.04], [4.5, 9.03, 9.72], [7.78, 2.26, 1.3], [5.74, 1.39, 3.13], [1.76, 4.45, 4.14], [9.21, 4.87, 8.91], [8.26, 5.96, 1.38], [0.14, 4.3, 1.02], [6.41, 5.15, 7.07], [2.61, 8.2, 0.9], [9.72, 9.42, 3.07], [0.54, 7.38, 5.79]]}}, "density": {"method": "The volume that VASP's r²SCAN+rVV10 gave after the learned potential's quench.", "known_error": "It was 4% from the measured density (root mean square) in 45 oxide glasses and dense films.", "g_per_cm3": 5.41}, "thermal_conductivity": {"method": "Calculated by the harmonic theory of Allen and Feldman, in r²SCAN+rVV10 without spin, by our plane-wave PAW DFT code. That relaxed the cell's atoms again at its volume, to 0.003 eV/Å, and found its force constants by perturbation theory, at 500 eV and Γ. They were interpolated to 4×4×4 wavevectors, with the long-ranged forces of the Born charges. A mode's diffusivity sums its couplings to the others by the heat flux, and we gave that sum's delta function a Gaussian's standard deviation of 0.94 meV, which is four spacings of the lower half of the modes. The modes have Bose–Einstein statistics, and the structure is frozen at every temperature. Anharmonicity, the long free paths of sound waves, any electrons' heat and a film's interfaces are left out.", "known_error": "It usually reads low, and it failed its check on films. For about 55 bulk oxide glasses at room temperature, it gave a median 0.8 of the measured value, and 0.65 to 1.1 for eight in ten. About a quarter of those were measured as diffusivities, which we multiplied by our own heat capacities. For 19 oxide and nitride films the median was 0.8 too, but that range was 0.5 to 1.6, and it predicted the changes between one laboratory's films no better than assuming none. In–Zn and In–Ga–Zn oxides read 0.45 to 0.75, and no oxide of Hf or Zr could be checked. Other temperatures are nearly unchecked, and the cold values can be much lower still, as Si₃N₄'s was at 100 K.", "at_300_k_w_per_m_k": 0.767, "along_x_y_and_z_at_300_k_w_per_m_k": [0.719, 0.795, 0.787], "by_temperature_w_per_m_k": {"100 K": 0.46, "150 K": 0.59, "200 K": 0.673, "250 K": 0.729, "300 K": 0.767, "400 K": 0.813, "500 K": 0.838, "600 K": 0.853}}, "dielectric_response": {"method": "Perturbation theory in r²SCAN+rVV10 by our DFT code, on a shifted 2×2×2 mesh, with the ions' part from the harmonic modes at Γ. One soft mode can dominate that part in a cell.", "known_error": "These weren't themselves checked against measurements. In 356 oxide cells both constants were a median 2% above those of a method in VASP, whose static constant erred by about 25% against measured oxides. That one was 1.6 to 1.8 times too high for five of nine films with much La or Zr, and only 0.4 to 0.6 of the four highest measured constants, those of Nb₂O₅, SrTa₂O₆, LaLuO₃ and a bismuth borate.", "electronic_dielectric_constant": 3.92, "static_dielectric_constant": 11.3, "mean_born_charges_e": {"Ga": 2.8, "O": -2.01, "Zn": 2.12}}, "notes_on_the_results": {"remarks": ["2 of the 6 melts showed Bragg peaks at first, and ended amorphous only when cooled again, faster."]}, "run_times": ["r²SCAN+rVV10 relaxation, perturbation theory with a field and Allen–Feldman sums in our DFT code (102 atoms): 657 s on 16 vCPUs (AMD EPYC)."]}